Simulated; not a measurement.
{"material": "amorphous SiO₂/largely crystalline HfO₂ with an oxide layer of 50% Dy and 50% Zr, at 10.9×10¹⁴ cations/cm²", "family": "thinner and thicker dipole layers between amorphous silica and largely crystalline hafnia", "design": {"dopant": "Dy", "codopant": "Zr", "share": 50, "cations": 12}, "added_cations_1e14_per_cm2": {"Dy": 5.44, "Zr": 5.44}, "method": "Learned potentials made this structure. NEP89 quenched the two films, and PET-MAD relaxed them, and then, with every mass set to 25 u, melted the middle of the stack at 5000 K, held it at 3200 K for 4.5 ps, cooled it to 1400 K in 9 ps and then to 100 K, and relaxed it. r²SCAN in our DFT code at 500 eV (PAW, Γ point, dipole correction) then relaxed it for up to 12 steps, towards 0.12 eV/Å. Atoms tagged 0 stayed where the potentials put them, and those tagged 2 moved as one body. The undoped stacks' and crystalline oxides' values were calculated beforehand in our DFT code, with the same PAW files. A threshold shift is the vacuum step of a blank, which is the same stack with a layer of HfO₂, less this stack's. The learned potential is poor for open 4f shells, so it melted Y in place of Dy, and only the DFT relaxation tells the two apart. There Dy is trivalent, with its 4f electrons held in the core, so their levels are left out of the gap. The blank's layer has as many cations as this one. What HSE06 adds to the blank is taken from a blank with eight. No cell was tested for whether bonds still join the silica to the hafnia.", "check_against_measurements": "At this dose the method failed its check. With La, Al and Y, mean shifts from the blank were 0.37 V off, where predicting no shift gives 0.29, though the three came out in the measured order. From the stack with no layer, which wasn't the check's zero, they were 0.20 V off. The measured values were interpolated or scaled from other doses, and the other elements and quantities are unchecked at this one. Measured with Dy alone, in other stacks: about −0.25 V from a 1 nm cap, of which an unknown share reached the interface (Van Elshocht et al., Journal of Vacuum Science and Technology B 27, 209, 2009). No measured shift was compared for Zr.", "limits": "There is no silicon channel, gate metal or fixed charge, and the layer was put at the interface by hand. The potentials have no explicit long-range electrostatics. PET-MAD's energies favour large dipoles more than r²SCAN's do, so it probably exaggerates differences between layers. The slab's free faces can set its gap. The melt's height is fixed by an assumed volume for each oxide, which the added thickness mostly repeats.", "note": "This is one small glass. Its step scatters from glass to glass by 0.6 to 1.2 V, depending on the layer, so only the mean of many is a prediction. A state's shares are as our DFT code divides it among the atoms, and another division would give other shares.", "caution": "Some of these results are doubtful; see the notes after them.", "zero_of_the_shifts": "The blank only adds HfO₂ to HfO₂, which should shift nothing, yet its vacuum step lies 0.41 ± 0.05 V from that of the stack with no layer, for an unknown cause. So the zero of these shifts is unsure by about that much, and those from the blank were mostly more negative than the measured ones. This layer's mean shift is negative from the blank and positive from the stack with no layer, so the calculation doesn't show which way it moves a threshold.", "threshold_shift_of_all_cells_V": {"mean": -0.297, "standard_error": 0.068, "cells": 128, "mean_from_the_stack_with_no_layer": 0.113}, "r2SCAN": {"vacuum_step_hafnia_less_silica_eV": -0.336, "slab_gap_eV": 4.235, "highest_filled_state_shares": {"Si": 0.01, "O": 0.95, "Hf": 0.03, "Zr": 0.01, "Dy": 0.01}, "lowest_empty_state_shares": {"Si": 0.01, "O": 0.32, "Hf": 0.13, "Zr": 0.53, "Dy": 0.01}, "threshold_shift_V": -0.403, "largest_force_left_eV_per_angstrom": 0.094, "dopants": {"Dy": {"effective_coordination_number": 5.81, "oxygen_bond_angstrom": 2.288, "share_of_its_oxygens_on_Si": 0.53, "share_of_its_oxygens_on_Hf": 0.38}, "Zr": {"effective_coordination_number": 5.65, "oxygen_bond_angstrom": 2.111, "share_of_its_oxygens_on_Si": 0.32, "share_of_its_oxygens_on_Hf": 0.61}}, "Si_O_Si_bridges": 40, "oxygens_on_one_Si": 16, "O_O_bonds": 0}, "structure_from_the_learned_potentials": {"cell_angstrom": [10.5, 10.5, 31.0], "elements": "Si O O Si Si Si Si O O Si Si O Si O O O O O O Si O O Si O O O O Si O Si O Si O O O O O O Si O O O Si O Si O Si Si O Si O Si Si O O Si O O O O O O O Si O Si O O O O O O O O O O Hf O O O O O O Hf Hf O Hf Hf Hf Hf O Hf O O Hf Hf Hf O O O O O O Hf Hf O O O O O O O Hf O O Hf O O O O O Hf O Hf O O O O O O O Hf O Hf O Hf Hf O O O Hf O Hf Hf O Zr O O O O Zr O O Dy Dy O O O O O O O O O Dy Dy Dy Zr Zr O O Dy O Zr Zr O O", "tags": "111001111100101010001101100110101000101010111000011100101001101101110101111211211211111112111211211121221121112122111221211122121221121121112211111111111111111111111111111111111", "positions_angstrom": [[8.998, 3.063, 14.184], [4.34, 4.504, 10.509], [3.479, 7.727, 11.025], [3.596, 3.694, 6.41], [5.059, 10.08, 8.23], [7.164, 4.563, 12.052], [1.842, 7.542, 11.284], [1.876, 9.574, 16.062], [10.084, 5.983, 13.063], [0.708, 10.477, 15.214], [6.963, 6.134, 7.997], [6.933, 4.547, 8.288], [9.876, 9.134, 10.681], [4.485, 0.013, 5.019], [5.276, 9.527, 14.721], [4.47, 0.942, 7.534], [3.574, 2.082, 13.099], [0.477, 1.61, 7.677], [4.698, 9.013, 7.082], [1.615, 8.083, 6.869], [5.973, 2.599, 15.047], [10.247, 5.813, 9.136], [4.222, 6.594, 6.363], [0.111, 4.147, 11.216], [7.499, 3.731, 10.707], [10.227, 4.294, 7.019], [6.672, 10.283, 8.396], [4.521, 8.984, 11.021], [5.851, 1.255, 12.128], [5.058, 1.201, 6.016], [1.975, 4.628, 13.112], [3.952, 9.093, 5.618], [9.938, 10.336, 9.546], [4.401, 7.62, 5.082], [2.312, 8.982, 5.66], [0.42, 6.954, 6.796], [1.721, 7.781, 12.873], [8.428, 6.353, 7.295], [4.317, 3.232, 9.531], [5.656, 6.439, 7.105], [0.814, 8.375, 10.397], [4.059, 3.789, 7.957], [4.255, 1.359, 11.858], [3.647, 1.972, 10.445], [7.126, 3.229, 9.182], [4.502, 2.638, 5.566], [7.608, 0.792, 7.497], [0.862, 3.185, 7.494], [8.03, 2.126, 8.369], [7.183, 7.465, 10.733], [9.738, 9.247, 12.3], [0.794, 4.898, 9.965], [9.959, 5.845, 7.535], [2.048, 3.235, 6.394], [8.578, 8.176, 10.384], [10.395, 0.1, 7.931], [6.642, 6.982, 9.313], [1.39, 3.783, 8.921], [3.802, 5.15, 5.762], [4.384, 9.68, 9.596], [3.891, 10.124, 12.035], [8.996, 0.065, 7.068], [0.025, 3.304, 13.682], [5.547, 4.125, 14.682], [0.916, 9.347, 7.67], [0.415, 4.645, 12.745], [5.742, 2.478, 9.337], [6.033, 8.479, 11.34], [6.688, 1.162, 6.181], [1.805, 5.971, 10.734], [2.917, 7.122, 7.278], [1.574, 0.378, 13.939], [3.247, 7.869, 22.293], [1.508, 3.74, 21.409], [6.515, 8.59, 22.09], [6.829, 0.357, 25.981], [5.858, 7.579, 15.004], [9.109, 7.45, 22.063], [8.759, 6.134, 24.34], [0.249, 5.891, 18.469], [6.43, 9.902, 19.414], [10.023, 4.093, 23.599], [4.171, 10.101, 17.532], [0.073, 0.389, 20.023], [0.71, 4.013, 19.56], [7.682, 7.842, 14.216], [3.136, 1.221, 20.559], [5.545, 6.977, 21.184], [0.294, 2.496, 22.66], [5.357, 5.934, 24.85], [0.695, 6.47, 20.94], [5.642, 2.341, 22.977], [0.379, 1.322, 16.101], [3.67, 9.525, 24.808], [7.063, 10.369, 21.251], [10.449, 6.062, 22.945], [7.696, 7.712, 23.634], [4.117, 0.373, 22.052], [3.867, 7.116, 16.241], [1.525, 4.536, 16.198], [6.742, 4.935, 25.824], [6.257, 5.351, 15.566], [0.462, 7.634, 24.104], [5.589, 9.976, 24.79], [2.227, 7.994, 20.537], [4.818, 3.861, 17.41], [7.503, 2.8, 23.891], [6.207, 6.255, 23.037], [6.411, 4.196, 19.705], [4.072, 5.438, 21.189], [2.081, 2.597, 23.725], [9.118, 8.294, 18.603], [2.834, 0.668, 23.553], [6.155, 8.004, 24.96], [9.19, 4.636, 20.363], [9.161, 6.61, 19.877], [4.215, 2.925, 21.517], [6.475, 0.389, 23.173], [4.715, 4.22, 23.827], [8.996, 10.248, 21.39], [3.603, 6.665, 25.352], [3.052, 4.304, 22.699], [4.347, 8.116, 20.044], [4.306, 8.156, 18.027], [8.638, 9.391, 24.252], [9.982, 0.925, 23.695], [1.478, 1.895, 19.24], [8.994, 2.521, 25.93], [8.931, 3.665, 15.7], [1.93, 5.76, 23.318], [4.55, 1.411, 24.377], [8.105, 2.919, 19.778], [8.752, 0.934, 18.855], [8.271, 1.049, 24.811], [2.33, 7.678, 18.462], [10.281, 9.414, 22.975], [8.396, 4.176, 25.025], [9.863, 2.272, 20.817], [1.467, 0.964, 21.8], [6.898, 1.946, 21.159], [2.553, 7.792, 24.108], [1.548, 9.724, 23.856], [4.38, 4.063, 19.648], [7.557, 9.388, 17.963], [5.772, 4.453, 13.011], [10.09, 5.089, 16.71], [7.343, 0.389, 16.6], [2.563, 4.48, 18.785], [8.154, 3.95, 13.161], [0.646, 9.114, 21.08], [2.302, 0.535, 17.665], [7.288, 6.156, 11.725], [4.251, 2.005, 19.098], [5.28, 1.677, 17.144], [0.489, 8.14, 17.322], [10.21, 6.821, 15.702], [3.948, 4.384, 14.889], [8.601, 1.539, 14.45], [6.3, 8.042, 17.115], [4.808, 6.019, 18.474], [9.903, 3.282, 18.122], [7.139, 6.753, 20.043], [8.39, 5.74, 17.814], [3.147, 1.814, 16.382], [6.609, 0.661, 14.014], [2.194, 2.716, 14.571], [3.782, 5.484, 12.338], [3.331, 5.179, 16.848], [9.62, 7.823, 13.848], [4.534, 7.195, 13.599], [0.452, 10.152, 18.186], [3.148, 9.1, 14.064], [7.308, 2.907, 17.787], [6.554, 5.126, 17.802], [8.891, 1.822, 16.899], [2.56, 10.064, 19.687], [10.001, 9.405, 15.204]]}, "structure_after_r2SCAN": {"cell_angstrom": [10.5, 10.5, 31.0], "elements": "Si O O Si Si Si Si O O Si Si O Si O O O O O O Si O O Si O O O O Si O Si O Si O O O O O O Si O O O Si O Si O Si Si O Si O Si Si O O Si O O O O O O O Si O Si O O O O O O O O O O Hf O O O O O O Hf Hf O Hf Hf Hf Hf O Hf O O Hf Hf Hf O O O O O O Hf Hf O O O O O O O Hf O O Hf O O O O O Hf O Hf O O O O O O O Hf O Hf O Hf Hf O O O Hf O Hf Hf O Zr O O O O Zr O O Dy Dy O O O O O O O O O Dy Dy Dy Zr Zr O O Dy O Zr Zr O O", "tags": "111001111100101010001101100110101000101010111000011100101001101101110101111211211211111112111211211121221121112122111221211122121221121121112211111111111111111111111111111111111", "positions_angstrom": [[9.145, 3.126, 14.067], [4.398, 4.521, 10.455], [3.561, 7.737, 11.002], [3.596, 3.694, 6.41], [5.059, 10.08, 8.23], [7.304, 4.616, 11.958], [1.918, 7.578, 11.237], [2.073, 9.674, 15.9], [10.218, 6.034, 12.966], [0.893, 10.571, 15.05], [6.963, 6.134, 7.997], [6.933, 4.547, 8.288], [9.964, 9.186, 10.646], [4.485, 0.013, 5.019], [5.488, 9.587, 14.548], [4.47, 0.942, 7.534], [3.791, 2.15, 13.046], [0.477, 1.61, 7.677], [4.698, 9.013, 7.082], [1.615, 8.083, 6.869], [6.17, 2.673, 14.88], [10.26, 5.834, 9.129], [4.222, 6.594, 6.363], [0.181, 4.171, 11.178], [7.602, 3.733, 10.65], [10.227, 4.294, 7.019], [6.672, 10.283, 8.396], [4.602, 9.001, 11.007], [5.97, 1.254, 11.96], [5.058, 1.201, 6.016], [2.107, 4.678, 13.02], [3.952, 9.093, 5.618], [9.982, 10.394, 9.536], [4.401, 7.62, 5.082], [2.312, 8.982, 5.66], [0.42, 6.954, 6.796], [1.787, 7.841, 12.827], [8.428, 6.353, 7.295], [4.34, 3.234, 9.51], [5.656, 6.439, 7.105], [0.892, 8.417, 10.35], [4.059, 3.789, 7.957], [4.364, 1.374, 11.791], [3.67, 1.974, 10.408], [7.144, 3.23, 9.167], [4.502, 2.638, 5.566], [7.608, 0.792, 7.497], [0.862, 3.185, 7.494], [8.03, 2.126, 8.369], [7.279, 7.522, 10.68], [9.846, 9.355, 12.243], [0.837, 4.936, 9.932], [9.959, 5.845, 7.535], [2.048, 3.235, 6.394], [8.677, 8.217, 10.338], [10.395, 0.1, 7.931], [6.685, 7.028, 9.286], [1.39, 3.783, 8.921], [3.802, 5.15, 5.762], [4.381, 9.682, 9.587], [3.992, 10.15, 12.014], [8.996, 0.065, 7.068], [0.18, 3.359, 13.604], [5.712, 4.187, 14.526], [0.916, 9.347, 7.67], [0.548, 4.696, 12.674], [5.763, 2.482, 9.325], [6.135, 8.54, 11.276], [6.688, 1.162, 6.181], [1.862, 6.014, 10.671], [2.917, 7.122, 7.278], [1.764, 0.434, 13.771], [3.551, 8.046, 22.074], [1.748, 3.975, 21.205], [6.786, 8.784, 21.877], [7.117, 0.554, 25.756], [6.069, 7.656, 14.818], [9.375, 7.612, 21.827], [9.047, 6.33, 24.116], [0.486, 5.992, 18.274], [6.677, 10.013, 19.215], [10.311, 4.29, 23.375], [4.406, 10.216, 17.289], [0.331, 0.556, 19.825], [0.971, 4.12, 19.344], [7.9, 7.896, 14.08], [3.442, 1.329, 20.338], [5.81, 7.161, 20.996], [0.583, 2.693, 22.442], [5.645, 6.13, 24.626], [0.972, 6.687, 20.723], [5.93, 2.545, 22.765], [0.61, 1.44, 15.915], [3.958, 9.722, 24.584], [7.337, 10.554, 21.033], [10.737, 6.249, 22.734], [7.984, 7.908, 23.41], [4.408, 0.502, 21.842], [4.046, 7.258, 16.008], [1.728, 4.625, 16.041], [7.03, 5.132, 25.6], [6.453, 5.426, 15.355], [0.75, 7.831, 23.88], [5.877, 10.173, 24.566], [2.495, 8.144, 20.328], [5.048, 3.972, 17.2], [7.791, 2.997, 23.666], [6.498, 6.438, 22.818], [6.672, 4.374, 19.482], [4.368, 5.59, 20.976], [2.369, 2.794, 23.501], [9.362, 8.411, 18.405], [3.122, 0.865, 23.328], [6.443, 8.201, 24.736], [9.442, 4.797, 20.154], [9.403, 6.762, 19.702], [4.453, 3.069, 21.317], [6.763, 0.586, 22.949], [5.003, 4.417, 23.603], [9.264, 10.429, 21.188], [3.891, 6.862, 25.128], [3.328, 4.486, 22.491], [4.605, 8.232, 19.801], [4.535, 8.267, 17.807], [8.926, 9.588, 24.027], [10.27, 1.122, 23.471], [1.771, 2.025, 19.035], [9.282, 2.718, 25.705], [9.095, 3.743, 15.569], [2.218, 5.956, 23.093], [4.838, 1.608, 24.152], [8.358, 3.096, 19.559], [8.988, 1.059, 18.682], [8.559, 1.246, 24.586], [2.568, 7.799, 18.259], [10.572, 9.61, 22.774], [8.684, 4.373, 24.801], [10.151, 2.452, 20.592], [1.778, 1.172, 21.581], [7.163, 2.125, 20.945], [2.841, 7.989, 23.884], [1.836, 9.92, 23.632], [4.65, 4.199, 19.444], [7.773, 9.46, 17.765], [5.906, 4.49, 12.866], [10.298, 5.18, 16.532], [7.552, 0.473, 16.437], [2.827, 4.599, 18.591], [8.304, 4.031, 13.066], [0.942, 9.313, 20.888], [2.542, 0.643, 17.465], [7.422, 6.203, 11.638], [4.581, 2.137, 18.92], [5.532, 1.772, 16.971], [0.716, 8.246, 17.162], [10.467, 6.922, 15.548], [4.12, 4.48, 14.717], [8.773, 1.598, 14.304], [6.525, 8.12, 16.908], [5.03, 6.139, 18.21], [10.128, 3.38, 17.943], [7.385, 6.94, 19.838], [8.612, 5.855, 17.595], [3.382, 1.951, 16.229], [6.776, 0.732, 13.845], [2.346, 2.779, 14.458], [3.912, 5.528, 12.273], [3.541, 5.29, 16.66], [9.843, 7.894, 13.749], [4.721, 7.27, 13.43], [0.686, 10.288, 18.01], [3.329, 9.106, 14.019], [7.532, 3.004, 17.606], [6.781, 5.246, 17.562], [9.11, 1.893, 16.739], [2.852, 10.191, 19.456], [10.186, 9.504, 15.107]]}, "notes_on_the_results": {"known_limit": "Where our DFT code holds a lanthanide's 4f shell in the core, it uses pslibrary's PAW files with an added f projector. That projector was set by agreement with VASP, so a repeat in VASP isn't wholly independent. "}, "run_times": ["melt and quench of 2 cells with the learned potential PET-MAD, 64 runs (177 atoms): 2,281 to 5,021 s each on 4 vCPUs (AMD EPYC, Intel Xeon).", "r²SCAN relaxation in our DFT code, 128 runs (177 atoms): 111 to 1,542 s each on 16 vCPUs (AMD EPYC, Intel Xeon).", "HSE06 single point in our DFT code, 4 runs (177 atoms): 526 to 774 s each on 16 vCPUs (AMD EPYC)."]}